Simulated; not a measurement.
{"formula": "TlInZrSe3", "space_group": "P2_1/m", "property": "electric field gradients and quadrupole couplings", "method": {"name": "r²SCAN+rVV10", "program": "dft", "known_error": "In our tests on 74 crystals, 83 quadrupole couplings of various elements lay typically 10% from the measured ones, and within 25% four times in five, though small ones can be far off."}, "notes": ["The gradients are for atoms at rest. Vzz is the tensor's principal value of largest size. A coupling is the size of eQVzz/h, for the isotope's tabulated quadrupole moment Q (Stone, IAEA, INDC(NDS)-0833, 2021). A site's number counts its element's sites in the structure's order.", "Spin–orbit coupling is left out, which can move the gradients at and beside Tl and In. In our tests it moved some heavy elements' by next to nothing, and Bi's in Bi₂Se₃ by over half.", "We haven't compared a gradient at Tl with measurement, so the known error doesn't cover it."], "caution": "Some of these results are doubtful; see the notes after them.", "structure": {"cell": {"a": 8.898, "b": 3.877, "c": 9.625, "beta": 98.25}, "sites": [["Tl", "2e", 0.1074, 0.25, 0.2058], ["In", "2e", 0.7596, 0.25, 0.5092], ["Zr", "2e", 0.4035, 0.25, 0.8314], ["Se", "2e", 0.1403, 0.25, 0.6705], ["Se", "2e", 0.4873, 0.25, 0.3194], ["Se", "2e", 0.6866, 0.25, -0.0009]], "relaxed_in": "r²SCAN+rVV10", "starting_structure": "a calculated one, made by putting other elements into a structure from the Materials Project or the Crystallography Open Database and relaxing it with the learned potential PET-OMat"}, "values": {"sites": {"Tl": {"Vzz_1e21_V_per_m2": -1.41, "asymmetry": 0.72}, "In": {"Vzz_1e21_V_per_m2": -7.85, "asymmetry": 0.12, "Vzz_axis": "at 50° to its shortest bond (to Se)", "isotope": "115In", "quadrupole_coupling_size_MHz": 146, "highest_NQR_line_MHz": 24.4}, "Zr": {"Vzz_1e21_V_per_m2": -1.35, "asymmetry": 0.25, "isotope": "91Zr", "quadrupole_coupling_size_MHz": 5.73, "highest_NQR_line_MHz": 1.7}, "Se1": {"Vzz_1e21_V_per_m2": -9.68, "asymmetry": 0.7}, "Se2": {"Vzz_1e21_V_per_m2": 6.39, "asymmetry": 0.27}, "Se3": {"Vzz_1e21_V_per_m2": -3.12, "asymmetry": 0.85}}}, "ground_state": {"method": "r²SCAN+rVV10", "program": "dft", "energy_above_hull_meV_per_atom": 17, "magnetic_order": "none"}, "notes_on_the_results": {"notes": ["By Löwdin's projections, In's p orbital along the axis of Vzz holds 0.54 electrons, and the two across it 0.41 each on average. These counts move charge from anions to cations, so they compare only between sites with like neighbours, and to about 0.03 electron. In our tests an imbalance of under 0.2 electron followed the gradient poorly.", "Where the asymmetry is near 1, Vzz's sign and axis say little.", "The remaining notes are on the crystal's structure and ground state.", "The crystal's relaxation moved far from the starting structure.", "The crystal's strongest bonds, judged by their lengths, formed layers before its relaxation, and now form a three-dimensional network.", "In r²SCAN+rVV10, a gap as narrow as this crystal's is often half the real one, or less."]}, "run_times": {"this_property": ["r²SCAN+rVV10 single point with electric field gradients (12 atoms, 120 k-points): 10 s on 16 vCPUs (Intel Xeon).", "r²SCAN+rVV10 single point (12 atoms, 120 k-points): 15 s on 16 vCPUs (Intel Xeon).", "Together these used 6.7 vCPU-minutes."]}}